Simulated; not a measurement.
{"formula": "Sc6Ge2P3Se", "space_group": "C2/m", "property": "optical response and colour of a metal", "method": {"name": "r²SCAN", "program": "dft", "known_error": "In our tests on 21 metals, its reflectance near 633 nm missed the measured one by 4 percentage points in the median, but by 19 to 28 in copper, TiN and AuAl₂, and in an earlier test by 38 in VN."}, "notes": ["The spectrum is that of independent particles, without local fields or spin–orbit coupling. The free electrons' damping isn't calculated, but taken as 0.1 eV. The transitions between bands are smeared by 0.1 eV, and their lifetimes, which would smooth peaks and dips, are left out.", "A reflectance is a flat surface's at normal incidence, and the colour is that of its mirror reflection in daylight. They and ε are means over polarisations. The film is free-standing and has that mean ε, and the sunlight is AM1.5G. The sphere is far smaller than the wavelength, and a value for a range is a mean over photon energy. The dip is the lowest clear local minimum from 390 to 750 nm, and its place is only rough.", "The lowest plasmon is taken as the first energy at which ε₁ rises through zero with an ε₂ under 2, or under 5 if that zero is sharp. The strongest peak of energy loss can lie far higher. Over 8 eV ε₁ often grazes zero, so the plasmon can be many eV wide, and another zero could have counted. Its energy hasn't been tested against measurement."], "values": {"unscreened_plasma_energy_of_free_electrons_eV": 2.87, "least_unscreened_plasma_energy_over_polarisations_eV": 2.15, "polarisation_of_plasmon_and_onset": "in the direction in which the crystal conducts best", "lowest_plasmon_eV": 17.33, "interband_onset_eV": null, "reflectance_percent": {"450 nm": 41, "550 nm": 38, "633 nm": 41, "650 nm": 41}, "permittivity_at_633_nm": {"ε1": 4.8, "ε2": 13}, "dip_in_reflectance": {"wavelength_nm": 560, "reflectance_percent": 38}, "interband_ε2": {"0.5 eV": 35, "0.75 eV": 22, "1 eV": 17, "1.25 eV": 12, "1.5 eV": 11, "2 eV": 12, "3 eV": 13, "5 eV": 8.0}, "colour_CIELAB": {"L*": 69, "a*": 2, "b*": -2, "C*": 3}, "sunlight_absorbed_by_an_opaque_piece_percent": 55, "daylight_through_a_10_nm_film_percent": 37, "width_of_hyperbolic_range_eV": 0.0, "absorption_of_a_small_sphere_in_water_um2_per_um3": {"400 to 700 nm": 14, "700 to 1350 nm": 8.1}, "mean_interband_ε2_from_800_to_2500_nm": 18}, "structure": {"cell": {"a": 16.755, "b": 3.738, "c": 7.8, "beta": 103.99}, "sites": [["Sc", "4i", 0.1641, 0, 0.094], ["Sc", "4i", 0.1701, 0, 0.5771], ["Sc", "4i", 0.4995, 0, 0.7617], ["Ge", "4i", 0.3327, 0, 0.1654], ["P", "2a", 0, 0, 0], ["P", "4i", 0.3355, 0, 0.6646], ["Se", "2c", 0, 0, 0.5]], "relaxed_in": "r²SCAN", "starting_structure": "a calculated one from the Alexandria database"}, "ground_state": {"method": "r²SCAN", "program": "dft", "energy_above_hull_meV_per_atom": 70, "magnetic_order": "none"}, "notes_on_the_results": {"notes": ["The free electrons' plasma energy is 2.87 eV (3.6 along b, 2.6 at 27° from a and 2.2 at 13° from c). The plasmon is given for light polarised in the direction in which the crystal conducts best. That polarisation's ε₁ first rises through zero at 1.42 eV, but with an ε₂ of 8.9 that is too damped to count as a plasmon. The lowest zero that is sharp, or has little loss, is the plasmon at 17.33 eV.", "For light polarised in the direction in which the crystal conducts best, the ε₂ of the transitions between bands is already over 1 at 0.3 eV, the lowest energy that is looked at, so no onset is given. A clear window, in which it stays under 1 just above the plasmon, is looked for only where the plasmon lies under 5 eV.", "At 633 nm, depending on the polarisation, the reflectance runs from 38 to 46%, a contrast of 9 points by the unrounded values.", "Between 0.5 and 5 eV, a small sphere of it in water absorbs with its most prominent peak at 1.40 eV, where its cross-section for each volume is 10 μm² per μm³ and ε is −0.59 + 9.1i for the polarisation that absorbs most. By 5 eV that cross-section has risen further, to 55. The sphere's plasmon needs ε₁ near −3.5 and a small ε₂.", "From 0.50 eV to 1.42 eV, ε₁ is negative for one polarisation and positive for another, and that is the widest of several such stretches. But to count as hyperbolic it has to be larger in size than ε₂ in both, and no such range is 0.05 eV wide. Within that stretch it comes nearest at 1.15 eV, where ε is −6.9 + 14i along b and 7.3 + 15i at 28° from c."]}, "run_times": {"this_property": ["r²SCAN single point with independent-particle optics (12 atoms, 288 k-points, 144-point k-mesh for the optics, 163 bands, k·p interpolation between the k-points): 54 s on 16 vCPUs (Intel Xeon)."]}}